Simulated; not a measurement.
{"formula": "Al2GeO5", "space_group": "P-1", "property": "point defect", "of": {"defect": "Al on Ge's site", "site": ["Ge", "2i", 0.309, 0.2944, 0.6679]}, "method": {"name": "r²SCAN supercell at one k-point, searched from several starting structures in PBEsol, relaxed in VASP, given its energies by single points in our DFT code, corrected for its size, and set against HSE06's band edges", "program": "VASP 6.6.1 for the supercells' structures, with our DFT code for their energies, our DFT code for the band edges and the permittivity, and pydefect 0.10.1 for the correction", "known_error": "This sort of defect wasn't checked systematically, but donors' levels deeper than 0.1 eV were 0.4 eV from measured ones on average, and anion vacancies' 0.6 eV, and localised holes were up to 0.8 eV too deep; formation energies were 0.5 eV off for Schottky and Frenkel pairs, nearly all in halides, and a like calculation of neutral oxygen vacancies was 0.8 eV off. All those tests but the oxygen vacancies' had VASP's energies for the supercells, and not our DFT code's. The cells weren't relaxed again in our DFT code, which would usually change the energies only slightly. A capture's relaxation and emission peak are more sensitive to that."}, "notes": ["Charges from +1 to −1 were calculated, in a supercell of 96 atoms whose images lie 9.8 Å apart. There, at one mean-value k-point, away from Γ, VASP relaxed eleven defect structures with PBEsol, and then, with r²SCAN, the best at each charge that the defect held. A relaxation stops, often at its first step in the second functional, once it is predicted to gain under 4 meV more in the first or 8 meV in the second, and that gain is counted. One that runs out of steps may have up to 50 meV left. The size correction (after Kumagai and Oba) uses a static permittivity of 8.0 to 9.1 by axis. Of two sites it is on the one that is lowest at a charge of −1, by 0.02 eV in PBEsol. Its other charges were started only there, and on another site its levels may differ.", "The remaining notes are on the crystal's structure and ground state.", "The gap in r²SCAN is typically 20 to 30% too narrow, by our tests."], "caution": "Some of these results are doubtful; see the notes after them.", "values": {"host_band_gap_eV": 6.04, "stable_charges": [0, -1], "further_charges_may_be_stable": true, "transition_levels": [{"charges": "0/-1", "above_valence_band_eV": 1.81, "below_conduction_band_eV": 4.23, "kind": "hole localised at the defect"}], "formation_energy_with_fermi_level_at_valence_band_top_eV": {"0": 1.61, "-1": 3.42}, "formation_energy_with_fermi_level_in_mid_gap_eV": 0.4, "growth_for_these_energies": {"favours_the_defect": "most", "chemical_potentials_from_elements_at_0_K_eV": {"Al": -6.62, "Ge": -3.35}, "in_equilibrium_with": ["O₂ gas at 1000 K and 1 bar", "solid Al₂O₃ from the Materials Project"]}, "opposite_growth": {"chemical_potentials_from_elements_at_0_K_eV": {"Al": -4.23, "Ge": 0.0}, "in_equilibrium_with": ["elemental Ge", "solid GeO₂ from the Materials Project"], "adds_to_formation_energy_eV": 0.96}, "unpaired_electrons": {"0": 1, "-1": 0}, "capture_of_a_carrier": {"charge_before": 0, "captures": "electron", "zero_phonon_line_eV": 4.23, "relaxation_energy_eV": 1.43, "mean_phonon_energy_meV": 74, "huang_rhys_factor": 19.4, "classical_barrier_to_nonradiative_capture_eV": 1.36, "emission_peak_if_radiative_eV": 2.79, "emission_width_at_300_K_eV": 0.81}}, "structure": {"cell": {"a": 5.641, "b": 7.262, "c": 8.03, "alpha": 73.91, "beta": 89.86, "gamma": 78.86}, "sites": [["Al", "2i", 0.0446, 0.3177, 0.2971], ["Al", "2i", 0.1409, 0.9025, 0.3898], ["Al", "2i", 0.3392, 0.1078, 0.0885], ["Al", "2i", 0.4484, 0.7083, 0.6974], ["Ge", "2i", 0.2059, 0.7015, 0.066], ["Ge", "2i", 0.309, 0.2944, 0.6679], ["O", "2i", 0.048, 0.2918, 0.0597], ["O", "2i", 0.0583, 0.2833, 0.5475], ["O", "2i", 0.1367, 0.8826, 0.631], ["O", "2i", 0.1639, 0.8989, 0.159], ["O", "2i", 0.2519, 0.5117, 0.7326], ["O", "2i", 0.258, 0.4882, 0.2438], ["O", "2i", 0.3215, 0.1185, 0.3183], ["O", "2i", 0.3732, 0.1029, 0.8625], ["O", "2i", 0.4425, 0.7256, 0.4607], ["O", "2i", 0.4465, 0.7171, 0.9284]], "relaxed_in": "r²SCAN", "starting_structure": "a guess, made by putting other elements into another crystal's structure, and relaxing or resizing it with learned potentials"}, "ground_state": {"method": "r²SCAN", "program": "our DFT code", "energy_above_hull_meV_per_atom": 0, "magnetic_order": "none"}, "notes_on_the_results": {"notes": ["Aligned by the mean electrostatic potential, HSE06's valence-band top lies 0.91 eV below r²SCAN's, and its conduction-band bottom 0.26 eV above r²SCAN's, whose gap is 4.87 eV with the supercell's settings. Unless it is said below, a deep level stays put while those edges move, so its depth changes by that edge's shift.", "The formation energies and levels are from single points in our DFT code with r²SCAN, at the same k-point, on the structures that VASP relaxed: the perfect cell's and the defect's at charges of +1, 0 and −1, and also as the trapped hole distorts it. The elements' energies are our DFT code's too, as the chemical potentials are. The structures, the spins, the orbitals that decide which states count and the relaxation that follows a capture are VASP's. So are r²SCAN's own gap and band edges above, and the energy by which the perfect crystal traps a carrier, which therefore compares only roughly with the energies here.", "At the level (0/−1) the hole is localised on a single O (one with 3 Al neighbours). Its energy is taken from the orbital that it empties, in the distorted cell with that orbital filled, since r²SCAN would spread it out, and moves with the valence-band top from r²SCAN to HSE06. It isn't known whether the defect can turn positive, since no starting structure put a second hole into the first one's distortion.", "At a charge of −1, it has 4 O at 1.76 Å, where Ge had 4 O at 1.75 Å. At a charge of 0 the defect has the localised hole. 84% of its orbital is on one O. The O's 3 bonds to Al, of 1.75 to 1.88 Å, lengthen by between 0.10 and 0.17 Å.", "At a charge of 0 the defect can capture an electron from the conduction-band bottom, which frees 4.23 eV. The atoms then move, by 1.5 amu^½ Å in mass-weighted distance, and give 1.43 eV to phonons, so the emission peaks at 2.79 eV. Of that relaxation, 0.42 eV is the correction for the cell's size, mostly for the ions' polarisation beyond it. The motion and its forces are only those within the cell. By the forces that set off that motion, the phonons' mean energy is 74 meV, and so the Huang–Rhys factor is 19. That makes the band 0.77 eV wide at half its height in the cold, and 0.81 eV at 300 K. The two states' parabolas cross 1.4 eV up, which is the classical barrier to capture without light. Any error in HSE06's gap passes into these energies. Stiff modes rule the phonons' mean energy, so the Huang–Rhys factor is a lower bound. The electron is taken from its band's edge, though by this method it first traps itself in this crystal, by perhaps 0.25 eV, which would lower the zero-phonon line by as much. In our tests in GaN, this method's emission peaks were 0.15 to 0.9 eV too low.", "These further numbers aren't settled. A state at a charge of +1 isn't counted, since this method can't put a further, loosely held hole on the same footing as the trapped first one. If it is counted, then by r²SCAN's own states, at +1, 0 and −1, without the trapped one, (+1/−1) lies 0.55 eV above the valence-band top. A carrier in a wide orbital is counted from its band edge there, and moves with it from r²SCAN to HSE06. The energy of so spread a hole depends on the cell. At its one k-point, the perfect crystal's highest filled level lies 0.03 eV below the valence-band top.", "By this method a hole also traps itself in the perfect crystal, by 0.68 eV, so no more than the rest of its depth binds it to the defect.", "O₂ is taken as no richer than at 1000 K and 1 bar, and all else is at 0 K. With the Fermi level less than 2.62 eV below the conduction-band bottom its energy is below zero, so it would form until it had pushed the Fermi level back.", "Only the nearest neighbours are listed, so longer bonds may be left out. HSE06 often makes so wide a gap too narrow, by a few tenths of an eV or, in the widest, by over 2 eV, so levels may lie further from one edge or both than is given, and one just inside the true gap may be missed. The edges' error also passes into the formation energies of charged states, and of those with a shallow or localised carrier."]}, "run_times": {"this_property": ["Our DFT code, r²SCAN single point (32 atoms, 36 k-points): 13 s on 16 vCPUs (Intel Xeon).", "Our DFT code, HSE06 single point with band energies (32 atoms, 18 k-points, bands at 1 k-point): 76 s on 16 vCPUs (Intel Xeon).", "Our DFT code, r²SCAN single point with band energies (32 atoms, 60 k-points, bands at 4 k-points): 10 s on 16 vCPUs (Intel Xeon).", "Our DFT code, r²SCAN DFPT Γ-point phonons, permittivity and Born charges with their ground state (32 atoms, 36 k-points, further k-points of its own for the field's response): 1.8 min on 16 vCPUs (AMD EPYC).", "pydefect, finite-size charge corrections, 20 runs: 2 to 3 s each on 4 vCPUs, summing to 44 s.", "Our DFT code, r²SCAN single point, 5 runs (96 atoms, 1 k-point): from 16 s to 90 s (spin-polarised) on 4 vCPUs (Intel Xeon), summing to 4.4 min.", "Our DFT code, r²SCAN single point with band energies (32 atoms, 60 k-points, bands at 13 k-points): 98 s on 4 vCPUs (Intel Xeon).", "Its runs, timed or not, include those on the perfect crystal, and any on an element, but not those behind its hull of competing phases."]}}